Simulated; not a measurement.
{"formula": "Cu2SiO3", "space_group": "Cmc2_1", "property": "relaxed structure and formation energy", "method": {"name": "r²SCAN", "program": "dft", "known_error": "On oxides and halides in our tests, it missed measured formation enthalpies by 0.07 eV per atom and volumes by 1% on average. Its competing phases and elements may have used any of our builds. Put on one zero, their energies agreed within 0.13 meV per atom in nine of ten, but about one magnetic run in fifty ended in another state."}, "notes": ["The hull is built from a list of measured and predicted phases of these elements, in the same method. Most of those were relaxed by a learned potential and then loosely by DFT, which in a few left the potential's cell as it was.", "In our tests the cohesive energies of 22 transition metals missed by 0.4 eV per atom on average, and a compound carries its elements' errors in proportion.", "A label such as O1 counts that element's sites, in the structure's order.", "The formation energy is relative to fcc Cu, diamond Si and O₂ molecules.", "Our list of phases has no other structure of this formula, so none was compared.", "r²SCAN binds monovalent Cu in oxides too weakly against divalent Cu and the metal, by about 0.1 eV for each Cu atom in our test against measurement. So it makes Cu₂O unstable against CuO and Cu, though the real one is stable.", "r²SCAN puts Cu's and Ag's filled d levels too high, so such a compound's gap is typically 0.8 to 1.5 eV too narrow, and can close."], "caution": "Some of these results are doubtful; see the notes after them.", "values": {"formation_energy_eV_per_atom": -1.618, "energy_above_hull_meV_per_atom": 149, "cohesive_energy_eV_per_atom": 5.11, "band_gap_eV": 1.64, "gap_is_direct": false, "least_direct_gap_eV": 1.83, "density_g_per_cm3": 4.72, "volume_Å3_per_atom": 11.93, "magnetic_order": "none", "dimensions_of_bonding": 3, "is_polar": true, "nearest_neighbours_Å": {"Si–O": 1.62, "Cu–O": 1.87}, "neighbours": {"Cu": "2 O at 1.87 and 1.90 Å (169° apart) and 4 Cu (2 at 2.63 and 2 at 2.73 Å)", "Si": "4 O (2 at 1.62, 1 at 1.63 and 1 at 1.64 Å) [SiO₄ tetrahedron, angles 107 to 115°]", "O1": "2 Si at 1.63 and 1.64 Å (141° apart)", "O2": "1 Si at 1.62 Å and 2 Cu at 1.87 and 1.90 Å"}, "shortest_distances_of_other_pairs_Å": {"Cu–Si": 2.88, "Si–Si": 3.09}, "lowest_mixture_of_other_formulas": [{"formula": "SiO2", "space_group": "P3_221", "share_of_atoms": 0.5, "formation_energy_eV_per_atom": -3.021, "structure_is_from": "the Materials Project"}, {"formula": "CuO", "space_group": "C2/c", "share_of_atoms": 0.333, "formation_energy_eV_per_atom": -0.771, "structure_is_from": "the Materials Project"}, {"formula": "Cu", "share_of_atoms": 0.167}], "energy_above_that_mixture_meV_per_atom": 149}, "structure": {"cell": {"a": 10.842, "b": 5.227, "c": 5.051}, "sites": [["Cu", "8b", 0.2375, 0.0981, 0], ["Si", "4a", 0, 0.33, 0.5555], ["O", "4a", 0, 0.4152, 0.8668], ["O", "8b", 0.126, 0.1753, 0.4935]], "relaxed_in": "r²SCAN", "before_relaxation": {"source": "a calculated one from the Open Quantum Materials Database", "space_group": "Cmc2_1", "cell": {"a": 9.697, "b": 5.956, "c": 4.89}, "sites": [["Cu", "8b", 0.1999, 0.085, 0], ["Si", "4a", 0, 0.3482, 0.4522], ["O", "4a", 0, 0.4121, 0.7806], ["O", "8b", 0.1412, 0.2121, 0.381]]}}, "notes_on_the_results": {"notes": ["DFT reaches this structure both by itself and after a learned potential has taken the relaxation's first steps. No distortion of lower symmetry was looked for, except any that an order of spins or orbitals brings, so the crystal may be unstable against one.", "The crystal's relaxation moved far from the starting structure.", "Through its 4 O, Si shares corners with 2 Si (Si–O–Si 141°). That count leaves out Cu.", "No moments survive from a start with parallel spins.", "The band gap is indirect, from the zone-boundary point k = (1, 0, 0) to Γ. The least direct gap lies at a point near k = (0, 0.01, 0). Here k is in the reciprocal axes of the conventional cell."]}, "run_times": {"relaxation_and_ground_state": ["The learned potential PET-MAD, first guess at the structure, which DFT may not use (12 atoms): 16 s on 4 vCPUs (Intel Xeon).", "r²SCAN single point, 3 runs (12 atoms): from 11 s (72 k-points, spin-polarised) to 14 s (96 k-points, spin-polarised) on 4 vCPUs, summing to 36 s.", "r²SCAN relaxation, 2 runs (12 atoms): 10 s (72 k-points, 10 steps) and 42 s (96 k-points, 8 steps) on 4 vCPUs.", "r²SCAN relaxation (12 atoms, 96 k-points, 2 steps): 5 s on 16 vCPUs (AMD EPYC).", "r²SCAN single point with band energies, 3 runs (12 atoms, 96 k-points): from 7 s (bands at 7 k-points) to 25 s (bands at 91 k-points) on 4 vCPUs, summing to 45 s.", "Together these used 11 vCPU-minutes."]}}